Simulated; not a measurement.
{"formula": "C12H11Br2NO2", "space_group": "P-1", "property": "effective masses", "method": {"name": "r²SCAN+rVV10 without spin–orbit coupling or phonons, as the bare bands' conductivity masses, averaged over each edge's carriers at 300 K", "program": "The DFT code and BoltzTraP2 26.3.1"}, "notes": ["A carrier's mass is the harmonic mean over directions.", "The distance to the next band is the least at one k-point, among the states within 0.1 eV of the edge.", "A density-of-states mass gives the effective density of states at 300 K, and can lie under the conductivity mass where a band isn't parabolic.", "Coordinates of k are in the reciprocal axes of the conventional cell.", "The remaining notes are on the crystal's structure and ground state.", "In a crystal of molecules, the gap in r²SCAN+rVV10 was typically 35 to 45% narrower than by G₀W₀ in our tests."], "values": {"electron_mass_mₑ": 14, "electron_masses_by_direction_mₑ": {"at 19° from a": 11, "at 8° from c": 14, "at 19° from the normal to the ac plane": 21}, "electron_density_of_states_mass_mₑ": 9.7, "effective_density_of_conduction_states_at_300_K_per_cm3": 7.6e+20, "conduction_bottom_at": "zone-boundary point k = (0.5, 0, 0)", "distance_to_the_next_conduction_band_eV": 0.01, "hole_mass_mₑ": 4.2, "hole_masses_by_direction_mₑ": {"at 10° from a": 2.4, "at 20° from the normal to the ab plane": 4.1, "at 21° from b": 22}, "hole_density_of_states_mass_mₑ": 5.6, "effective_density_of_valence_states_at_300_K_per_cm3": 3.3e+20, "valence_top_at": "zone-boundary point k = (0.5, 0, 0)", "distance_to_the_next_valence_band_eV": 0.24}, "structure": {"cell": {"a": 7.241, "b": 7.599, "c": 11.144, "alpha": 92.63, "beta": 99.4, "gamma": 103.56}, "sites": [["C", "2i", 0.0999, 0.2881, 0.1792], ["C", "2i", 0.1706, 0.48, 0.2157], ["C", "2i", 0.1903, 0.3512, 0.9842], ["C", "2i", 0.1998, 0.2751, 0.871], ["C", "2i", 0.22, 0.1284, 0.6319], ["C", "2i", 0.2403, 0.6053, 0.1396], ["C", "2i", 0.2512, 0.5384, 0.0191], ["C", "2i", 0.2771, 0.3872, 0.7853], ["C", "2i", 0.2887, 0.0897, 0.5146], ["C", "2i", 0.3055, 0.8047, 0.1747], ["C", "2i", 0.3231, 0.6506, 0.9316], ["C", "2i", 0.3355, 0.5771, 0.8195], ["H", "2i", 0.0621, 0.0937, 0.6191], ["H", "2i", 0.1437, 0.1299, 0.8491], ["H", "2i", 0.2435, 0.9443, 0.4867], ["H", "2i", 0.2186, 0.8774, 0.1154], ["H", "2i", 0.2291, 0.1609, 0.4407], ["H", "2i", 0.2944, 0.8385, 0.2686], ["H", "2i", 0.2674, 0.0437, 0.7013], ["H", "2i", 0.3362, 0.4068, 0.6146], ["H", "2i", 0.3694, 0.7964, 0.9526], ["H", "2i", 0.4463, 0.1315, 0.5285], ["H", "2i", 0.4554, 0.8551, 0.1635], ["O", "2i", 0.029, 0.1704, 0.2395], ["O", "2i", 0.1146, 0.2331, 0.062], ["N", "2i", 0.2977, 0.318, 0.6762], ["Br", "2i", 0.1577, 0.5441, 0.38], ["Br", "2i", 0.4348, 0.7325, 0.7045]], "relaxed_in": "r²SCAN+rVV10", "starting_structure": "a measured one from the Crystallography Open Database"}, "ground_state": {"method": "r²SCAN+rVV10", "program": "dft", "energy_above_hull_meV_per_atom": 248, "magnetic_order": "none"}, "notes_on_the_results": {"notes": ["The remaining notes are on the crystal's structure and ground state.", "Its volume ends 7% smaller than in the measured structure from which it began. The calculation leaves out thermal and zero-point expansion."], "on_the_method": {"known_error": "We have no test on crystals of molecules or on bands as narrow as its electrons' and holes', whose masses depend strongly on the functional, and whose real carriers often hop as small polarons."}}, "run_times": {"this_property": ["r²SCAN+rVV10 single point with band energies, 6 runs (56 atoms, 18 k-points): from 6 s (bands at 2 k-points) to 77 s (bands at 320 k-points) on 16 vCPUs, summing to 4.3 min.", "BoltzTraP2, band interpolation and Boltzmann transport (56 atoms, 4 bands, 360 irreducible k-points): 5 s on 4 vCPUs (AMD EPYC).", "Together these used 70 vCPU-minutes."]}}